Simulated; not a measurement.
{"formula": "Ho3TaO7", "space_group": "C222_1", "property": "quasiparticle band gap", "method": {"name": "G₀W₀ from r²SCAN, without phonons or spin–orbit coupling, but for the values that name the coupling", "program": "our DFT code", "known_error": "In our tests on 47 oxides of early transition metals, G₀W₀ from r²SCAN was nearly always too wide: by 0.3 eV on average against ten band gaps, and by 1.2 against 37 edges of absorption. With Ti, V or Cr that is probably partly because our basis is incomplete."}, "notes": ["The 4f electrons of Ho are held in the core, so this is the gap between the other bands, and any 4f level inside it is missed. There is no harder PAW file with that core, so every run has the usual one for Ho.", "Spin–orbit coupling on Ta can narrow the gap by tenths of an eV or more where its p or d states form a band edge, above all a degenerate one.", "Excitons absorb light below this gap: by some tens of meV in a covalent semiconductor, by up to several tenths of an eV in an oxide, and by 1 to 4 eV where molecular ions or separate groups, such as NO₂⁻ or VO₄³⁻, hold them.", "Our DFT code gives the quasiparticle levels, and our own scripts extrapolate them in plane waves and k-points and interpolate them onto a denser mesh of k-points.", "Coordinates of k are in the reciprocal axes of the conventional cell.", "The remaining notes are on the crystal's structure and ground state.", "Ho is calculated as trivalent, with its 4f electrons held in the core, so their moment and levels are left out. Its PAW file is pslibrary's, regenerated with an added f projector that was set by agreement with VASP.", "The ground state's values with spin–orbit coupling are our DFT code's without it, plus the changes that VASP finds in r²SCAN, since our DFT code can't add it with our PAW files that hold 4f electrons in the core."], "structure": {"cell": {"a": 7.48, "b": 10.425, "c": 7.38}, "sites": [["Ho", "4a", 0.0354, 0, 0], ["Ho", "8c", 0.2322, 0.2679, 0.759], ["Ta", "4a", 0.5019, 0, 0], ["O", "4b", 0, 0.1292, 0.25], ["O", "4b", 0, 0.5699, 0.25], ["O", "4b", 0, 0.8607, 0.25], ["O", "8c", 0.1797, 0.371, 0.0448], ["O", "8c", 0.2063, 0.377, 0.4757]], "relaxed_in": "r²SCAN", "starting_structure": "a calculated one from the Materials Project"}, "values": {"band_gap_eV": 5.76, "gap_type": "indirect", "valence_top_at": "zone-boundary point k = (0, 1, 0)", "conduction_bottom_at": "Γ", "least_direct_gap_eV": 5.98, "least_direct_gap_at": "zone-boundary point k = (0, 1, 0)", "numerical_error_eV": 0.08, "quasiparticle_weight_at_valence_top": 0.77, "quasiparticle_weight_at_conduction_bottom": 0.81, "gap_between_the_same_states_in_r²SCAN_eV": 4.02, "gap_between_the_same_states_with_bare_exchange_eV": 14.5, "band_gap_with_spin_orbit_eV": 5.67, "least_direct_gap_with_spin_orbit_eV": 5.88}, "ground_state": {"method": "r²SCAN", "program": "our DFT code", "energy_above_hull_meV_per_atom": 0, "band_gap_eV": 4.02, "band_gap_with_spin_orbit_eV": 3.93, "magnetic_order_without_4f_moments": "none"}, "notes_on_the_results": {"notes": ["On 27 k-points, with the screening and the empty bands cut off at 100 eV, G₀W₀'s gap is an unconverged 5.44 eV. Extrapolating the mesh, from 8 and 27 points, changes that by −0.01 eV. Extrapolating the basis, by runs with harder PAW files and cutoffs of up to 260 eV on a coarser mesh, and by a remainder that is fitted to higher cutoffs in small cells, changes it by +0.33 eV. The numerical error is about ±0.08 eV, mostly from the basis.", "The gap with spin–orbit coupling is G₀W₀'s, less the 0.09 eV that the coupling takes from the gap in VASP's r²SCAN on this structure. That is only an estimate. The least direct gap with it is estimated in the same way. The coupling can't be added in our DFT code, since our PAW files with 4f electrons in the core are only scalar-relativistic."]}, "run_times": {"this_property": ["Our DFT code, G₀W₀@r²SCAN quasiparticle energies with their ground state, 3 runs (22 atoms): from 36 s (4 k-points, 741 bands, 100 eV screening cutoff) to 3.9 min (8 k-points, 741 bands, 100 eV screening cutoff) on 4 vCPUs (Intel Xeon), summing to 6.9 min.", "Our DFT code, G₀W₀@r²SCAN quasiparticle energies with their ground state, 2 runs (22 atoms): 33 s (4 k-points, 1,487 bands, 165 eV screening cutoff) and 69 s (3×3×3 k-mesh, 741 bands, 100 eV screening cutoff) on 16 vCPUs (AMD EPYC).", "Our DFT code, G₀W₀@r²SCAN quasiparticle energies with their ground state (22 atoms, 4 k-points, 2,841 bands, 260 eV screening cutoff): 2.1 min on 60 vCPUs (Intel Xeon).", "Our DFT code, r²SCAN single point with band energies (22 atoms, 36 k-points, bands at 8 k-points): 21 s on 4 vCPUs (Intel Xeon).", "Together these used 3.1 vCPU-hours."]}}